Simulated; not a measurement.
{"formula": "Hf4O", "space_group": "Cmce", "property": "electric field gradients and quadrupole couplings", "method": {"name": "r²SCAN", "program": "dft", "known_error": "In our tests on 74 crystals, 83 quadrupole couplings of various elements lay typically 10% from the measured ones, and within 25% four times in five, though small ones can be far off."}, "notes": ["The gradients are for atoms at rest. Vzz is the tensor's principal value of largest size. A coupling is the size of eQVzz/h, for the isotope's tabulated quadrupole moment Q (Stone, IAEA, INDC(NDS)-0833, 2021). A site's number counts its element's sites in the structure's order.", "Spin–orbit coupling is left out, which can move the gradients at and beside Hf. In our tests it moved some heavy elements' by next to nothing, and Bi's in Bi₂Se₃ by over half."], "caution": "Some of these results are doubtful; see the notes after them.", "values": {"sites": {"Hf1": {"Vzz_1e21_V_per_m2": 7.26, "asymmetry": 0.51, "isotope": "177Hf", "quadrupole_coupling_size_MHz": 592, "highest_NQR_line_MHz": 123}, "Hf2": {"Vzz_1e21_V_per_m2": -7.98, "asymmetry": 0.9, "isotope": "177Hf", "quadrupole_coupling_size_MHz": 651, "highest_NQR_line_MHz": 127}, "O": {"Vzz_1e21_V_per_m2": 0.42, "asymmetry": 0.95, "Vzz_axis": "at 69° to its shortest bond (to Hf)", "isotope": "17O", "quadrupole_coupling_size_MHz": 0.262, "highest_NQR_line_MHz": 0.07}}}, "structure": {"cell": {"a": 6.432, "b": 11.178, "c": 5.075}, "sites": [["Hf", "8e", 0.25, 0.0806, 0.25], ["Hf", "8f", 0, 0.1674, 0.7457], ["O", "4a", 0, 0, 0]], "relaxed_in": "r²SCAN", "starting_structure": "a calculated one from the Alexandria database"}, "ground_state": {"method": "r²SCAN", "program": "dft", "energy_above_hull_meV_per_atom": 8, "magnetic_order": "none"}, "notes_on_the_results": {"notes": ["By Löwdin's projections, O's p orbital along the axis of Vzz holds 1.63 electrons, and the two across it 1.64 each on average. These counts move charge from anions to cations, so they compare only between sites with like neighbours, and to about 0.03 electron. In our tests an imbalance of under 0.2 electron followed the gradient poorly.", "At Hf1 and Hf2, a coarser mesh of k-points may change the gradient by up to a quarter, or by 0.04 × 10²¹ V/m² where it is small.", "Where the asymmetry is near 1, Vzz's sign and axis say little.", "The remaining notes are on the crystal's structure and ground state.", "Another structure of this formula, one built by analogy with a form of Zr₄O, in space group R-3, lies 5 meV per atom below the crystal."]}, "run_times": {"this_property": ["r²SCAN single point with electric field gradients, 2 runs (10 atoms): 20 s (1,100 k-points) and 41 s (2,160 k-points) on 16 vCPUs (AMD EPYC).", "r²SCAN single point (10 atoms, 504 k-points): 65 s on 4 vCPUs (AMD EPYC).", "Together these used 21 vCPU-minutes."]}}